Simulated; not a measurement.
{"property": "capture of carriers at a defect's level", "host": "wurtzite GaN", "formula": "GaN", "space_group": "P6_3mc", "defect": "Ni on a site of Ga", "symbol": "Ni_Ga", "level": "(0/-1)", "series": ["Capture at the levels of Ni_Ga in wurtzite GaN", "Capture at the (0/-1) level of Ni_Ga in wurtzite GaN, alone and with a neighbouring defect", "Capture at the (0/-1) level of defects on a site of Ga in wurtzite GaN", "Capture at the (0/-1) level of Ni on a cation's site, in several hosts"], "method": "Every value is calculated by DFT, and not measured, in our plane-wave PAW DFT code. Each is under its method's name: the screened hybrid HSE06; DD-r²SCAN, which is r²SCAN with a share of 1/ε∞ = 0.184 of unscreened exact exchange; the middle-range hybrid HISS; or plain r²SCAN, whose gap is too narrow. The cell has 156 sites, on r²SCAN's lattice, with one mean-value k-point and smooth cutoffs centred on 480 eV (HSE06 and HISS) and 510 eV (DD-r²SCAN and r²SCAN). Each charge's start came from a search of many sites, shapes and spins in r²SCAN and HSE06. HSE06 relaxed those starts. To find two states that a downhill path joins, one charge's structure is then given the other charge and relaxed. Each method relaxed both states at those spins, and followed each along the line through the minima, with closed shells kept unpolarised. Lower electronic states were searched for at both minima's structures, and not at the other points. The points take a looser SCF tolerance than the default, which moved a test's energy by under 0.2 meV. Where the carrier leaves its orbital on the defect, the difference of the two curves is extended as a straight line. Levels have Kumagai and Oba's correction (Phys. Rev. B 89, 195205), and count from that method's own band edges. The ions beyond the cell are added, as a second vibration that a point charge displaces, to the relaxation energies, Huang–Rhys factors, light, barriers and cross-sections. Cross-sections follow Alkauskas, Yan and Van de Walle (Phys. Rev. B 90, 075202), on each method's anharmonic curves. All take HSE06's electron–phonon coupling with the bands within 26 meV of the edge, uncorrected for the cell's charge, and a point charge's Sommerfeld factor at HSE06's harmonic mean mass. That analysis is by our own code. There is no spin–orbit coupling, dispersion term, vibrational entropy or narrowing of the gap by vibrations.", "lab_check": {"result": "This kind missed most of the marks that were set before it was compared with measurements. Only its levels passed. The figures are HSE06's, mostly for Si, Ge and GaN, and no gate oxide or silicon nitride was checked.", "levels": "Passed in HSE06 and DD-r²SCAN, and missed in the other two. 55 of 57 were found, and missed by 0.13 eV on average (10% of the gap), and by up to 0.67. DD-r²SCAN's missed by 0.13, HISS's by 0.18 and r²SCAN's by 0.28. Differences within a host missed by 0.14 eV, which is 90% of their mean size, though those over 0.2 eV had the right sign in 93% of pairs. The only three in oxides (Ga₂O₃ and ZnO) were all about 0.4 eV too shallow (34 to 71% of their depth). HSE06's gaps of GaN and AlN are 8% too narrow, and the other hybrids' 5 to 16% too wide. Oxides' gaps may be further off.", "relaxation_energies": "Missed. 20 were too large by 0.17 eV on average (53% of the measured mean), as an offset and not a factor, and the other hybrids' were larger still. In GaN about 0.07 eV of that comes from how the measured ones are defined. Changes within a host were good to 28%, and those over 0.1 eV had the right sign in 96% of pairs. Ten phonon energies were 37% too low, largely as they leave out the ions beyond the cell.", "light": "Missed. All 16 energies were too low, by 0.45 eV on average (17%; DD-r²SCAN's missed by 12% and HISS's by 11%) and by up to 1.3 in ZnO, though changes over 0.2 eV within a host all had the right sign. Ten widths in GaN were within 11% on average, but their order was unreliable.", "cross_sections": "Missed badly. 30 of 44 got a value. The 16 that release under three times their relaxation energy were off by a median factor of 10, and by up to 10⁵. The other 14 were off by a median factor of about 6,000, and by up to 10¹⁰ or more, nearly all too low, as were all 7 at attractive centres.", "barriers": "Missed. The cross-sections' own had a value for only 11, which missed by 0.02 eV on average, or as much as their size. Of the 16 classical barriers on the curves, 8 were under 0.1 eV, and the rest were 0.12 to 2.3 eV. So a high barrier or a small cross-section here doesn't show that the real capture is slow."}, "known_error": "A random sample, of 69 levels of 25 defects, was repeated in HSE06 in a cell about twice as large, at one k-point. In gaps over 2 eV the levels moved by 0.3% of the gap on average, the relaxation energies by 1.5% of their mean and the barriers by 5% of theirs. In narrower gaps those were 1.3%, 7% and 27%, the last mostly in a few cases. Cross-sections typically moved under twofold, but at worst by over 10⁵ (in Ge). By the later, fuller set of those repeats, about one in nine distances between the minima, and one in seven Huang–Rhys factors, moved by 10% or more. Searching 26 crossings in all coordinates changed their barriers by about 20% of their mean, and lowered 5 by over 0.1 eV. In a small cell, VASP's HSE06 repeated 172 sums of the two relaxation energies to 0.3% of their mean in the wider gaps, and to 0.5% in the narrower. In one more it ended in another electronic state, and was 55% higher. A barrier that rests on an extended curve is rough. Searching 47 defects again, with three times the random moves, found a state that was over 0.1 eV lower at 5 of their 154 stable charges (3%), all in oxides.", "definitions": "Q is the mass-weighted distance along the straight line from the higher charge's minimum (x = 0) to the lower's (x = 1). A charge's relaxation energy is its energy at the other's structure above its own minimum. Its phonon energy is from the cell's curvature along Q about that minimum, and its Huang–Rhys factor counts the phonons in its relaxation. A barrier on the curves is the least classical energy at which the two states meet, with the carrier at its band's edge. Tunnelling or a crossing off the line can make a real activation energy far lower, and a repulsive centre's field adds to it. Marcus's is (released − λ)²/4λ, for the mean relaxation energy λ, where the two are within twofold. A capture is inverted if it releases more than the final charge's relaxation energy. Light's energies are vertical ones, between the level and that band's edge. They're given where they lie in the gap and both charges keep the carrier on the defect, and don't show that it glows. A width is at half height, for a Gaussian. It takes one vibration along the line for all those in the cell, and so is narrower than they would give wherever soft and stiff ones both take part. A cross-section is for direct capture by many phonons alone, into one final structure, and is the coefficient over √(3kT/m), with the density-of-states mass. It leaves out capture through excited or hydrogen-like states, other vibrations, Auger capture and light, so a real one can be far larger. The carrier is taken to be in its band, though many oxides trap holes by themselves. A host's atom between the sites, with an empty site beside it, has sometimes just swung aside by about 1 Å, with its bonds whole. A small v is a vacancy.", "band_gap_eV": {"HSE06": 3.21, "DD-r²SCAN": 3.69, "HISS": 4.06, "r²SCAN": 2.36}, "level_above_valence_band_eV": {"HSE06": 1.66, "DD-r²SCAN": 1.8, "HISS": 1.67, "r²SCAN": 1.51}, "distance_between_the_minima_u½Å": {"HSE06": 1.05, "DD-r²SCAN": 1.07, "HISS": 1.04, "r²SCAN": 1.07}, "longest_move_of_an_atom_Å": {"HSE06": 0.13, "DD-r²SCAN": 0.13, "HISS": 0.13, "r²SCAN": 0.13}, "part_of_each_relaxation_energy_from_ions_beyond_the_cell_eV": 0.14, "states": [{"charge": 0, "net_spin_μB": 3, "structure_in_HSE06": "One Ni lies on a 4-fold site of Ga, with 4 N at 1.94 to 1.95 Å.", "relaxation_energy_eV": {"HSE06": 0.54, "DD-r²SCAN": 0.56, "HISS": 0.6, "r²SCAN": 0.45}, "phonon_energy_meV": {"HSE06": 56, "DD-r²SCAN": 57, "HISS": 61, "r²SCAN": 48}, "Huang_Rhys_factor": {"HSE06": 8.6, "DD-r²SCAN": 8.9, "HISS": 9.1, "r²SCAN": 7.9}}, {"charge": -1, "net_spin_μB": 2, "structure_in_HSE06": "One Ni lies on a 4-fold site of Ga, with 4 N at 2.01 to 2.03 Å.", "relaxation_energy_eV": {"HSE06": 0.55, "DD-r²SCAN": 0.57, "HISS": 0.62, "r²SCAN": 0.46}, "phonon_energy_meV": {"HSE06": 55, "DD-r²SCAN": 55, "HISS": 59, "r²SCAN": 48}, "Huang_Rhys_factor": {"HSE06": 9.0, "DD-r²SCAN": 9.4, "HISS": 9.6, "r²SCAN": 8.2}}], "electron_capture": {"reaction": "Ni_Ga(0) + e⁻ → Ni_Ga(-1)", "centre": "neutral", "energy_released_eV": {"HSE06": 1.55, "DD-r²SCAN": 1.89, "HISS": 2.39, "r²SCAN": 0.86}, "barrier_rests_on_an_extended_curve_in": "HSE06, DD-r²SCAN, HISS and r²SCAN", "barrier_on_the_curves_eV": {"HSE06": 0.47, "DD-r²SCAN": 0.76, "HISS": 1.31, "r²SCAN": 0.09}, "Marcus's_barrier_eV": {"HSE06": 0.47, "DD-r²SCAN": 0.78, "HISS": 1.29, "r²SCAN": 0.09}, "emitted_light_eV": {"HSE06": 1.0, "DD-r²SCAN": 1.32, "HISS": 1.77, "r²SCAN": 0.4}, "its_width_at_0_K_eV": {"HSE06": 0.45, "DD-r²SCAN": 0.46, "HISS": 0.49}, "absorbed_light_that_frees_the_carrier_eV": {"HSE06": 2.09, "DD-r²SCAN": 2.45, "HISS": 2.99, "r²SCAN": 1.31}, "direct_multiphonon_cross_section_at_300_K_cm²": {"HSE06": 2.5e-20, "DD-r²SCAN": 3.4e-22, "HISS": "under 1e-24", "r²SCAN": 1.2e-17}, "in_HSE06": {"coupling_eV_per_u½Å": 0.0061, "coupling_taken_at": "Ni_Ga(-1)", "Sommerfeld_factor_at_300_K": 1.0, "coefficient_at_300_K_cm³_per_s": 6.4e-13, "cross_section_cm²": {"150 K": 1.7e-20, "450 K": 5.4e-20}, "its_activation_energy_near_300_K_eV": 0.04}}, "hole_capture": {"reaction": "Ni_Ga(-1) + h⁺ → Ni_Ga(0)", "centre": "attractive", "energy_released_eV": {"HSE06": 1.66, "DD-r²SCAN": 1.8, "HISS": 1.67, "r²SCAN": 1.51}, "barrier_rests_on_an_extended_curve_in": "HISS", "barrier_on_the_curves_eV": {"HSE06": 0.66, "DD-r²SCAN": 0.79, "HISS": 0.52, "r²SCAN": 0.71}, "Marcus's_barrier_eV": {"HSE06": 0.57, "DD-r²SCAN": 0.67, "HISS": 0.45, "r²SCAN": 0.61}, "emitted_light_eV": {"HSE06": 1.12, "DD-r²SCAN": 1.24, "HISS": 1.06, "r²SCAN": 1.06}, "its_width_at_0_K_eV": {"HSE06": 0.43, "DD-r²SCAN": 0.44, "HISS": 0.46, "r²SCAN": 0.39}, "absorbed_light_that_frees_the_carrier_eV": {"HSE06": 2.21, "DD-r²SCAN": 2.37, "HISS": 2.29, "r²SCAN": 1.97}, "doubts_on_the_cross_section": "In HSE06 the capture releases over three times its relaxation energy, where one vibration gives far too little, and other routes usually take over. An attractive centre often captures much faster through its hydrogen-like states.", "direct_multiphonon_cross_section_at_300_K_cm²": {"HSE06": 4e-18, "DD-r²SCAN": 7.9e-19, "HISS": 2.2e-17, "r²SCAN": 3e-18}, "its_range_among_the_hybrids_in_decades": 1.4, "in_HSE06": {"coupling_eV_per_u½Å": 0.11, "coupling_taken_at": "Ni_Ga(-1)", "Sommerfeld_factor_at_300_K": 12.0, "coefficient_at_300_K_cm³_per_s": 4.1e-11, "cross_section_cm²": {"150 K": 3.1e-18, "450 K": 9.9e-18}, "its_activation_energy_near_300_K_eV": 0.04}}, "agreement_between_methods": {"the_level_lies": {"in the gap's upper half": "HSE06 and r²SCAN", "in the gap's lower half": "DD-r²SCAN and HISS"}, "the_lower_barrier_on_the_curves_is": {"the electron's": "HSE06 and r²SCAN", "neither, within 0.05 eV or both too high": "DD-r²SCAN", "the hole's": "HISS"}, "the_electron's_capture_is": {"inverted": "HSE06, DD-r²SCAN, HISS and r²SCAN"}, "the_hole's_capture_is": {"inverted": "HSE06, DD-r²SCAN, HISS and r²SCAN"}, "range_of_λ_among_the_hybrids_as_percent_of_its_mean": 12}, "atoms_in_HSE06": {"orbital_that_takes_the_carrier": "By Löwdin's projections at x = 0.5 and one k-point, which can make like atoms differ, it has 62% on Ni1 (mostly d) and 18% on N1 (mostly p), and 1% on the half of the atoms that is furthest from the defect.", "bonds_and_near_distances_that_change_most_Å_from_0_to_-1": ["N1–Ni1 1.936 → 2.028", "N2–Ni1 1.936 → 2.012", "N3–Ni1 1.936 → 2.012", "N4–Ni1 1.948 → 2.023", "N1–Ga1 1.948 → 1.900", "N3–Ga2 1.948 → 1.901"], "columns": "atom | place at x = 0, in Å from the defect's middle | move to x = 1, in Å | moments at x = 0 and 1, in μB | Bader charges likewise", "nearest_atoms": ["Ni1 | 0.00 0.00 0.00 | 0.03 -0.02 -0.02 | 1.97 1.70 | 1.27 1.09", "N1 | 1.58 -0.92 -0.63 | 0.11 -0.07 -0.04 | 0.19 0.03 | -1.59 -1.69", "N2 | -1.59 -0.91 -0.63 | -0.06 -0.02 -0.01 | 0.19 0.06 | -1.59 -1.66", "N3 | 0.00 1.83 -0.63 | -0.02 0.07 -0.01 | 0.19 0.05 | -1.59 -1.66", "N4 | 0.00 0.00 1.95 | -0.01 0.00 0.06 | 0.18 0.06 | -1.59 -1.65", "Ga1 | 1.59 -2.75 0.01 | 0.02 0.00 -0.01 | 0.01 0.01 | 1.69 1.69", "Ga2 | -1.59 2.75 0.01 | 0.01 0.00 0.00 | 0.01 0.00 | 1.69 1.69"]}, "curves_in_HSE06": {"columns": "x | Q in u½Å | the cell's energy in eV above its own minimum, of Ni_Ga(0) | of Ni_Ga(-1). Brackets mark a point that the curve leaves out, as one charge's electrons are changing their state there or before it, and a dash one that wasn't obtained.", "points": ["-2.36 | -2.47 | 2.612 | –", "-1.76 | -1.84 | 1.412 | –", "-1.18 | -1.23 | 0.612 | –", "-0.59 | -0.61 | 0.147 | (1.000)", "0.00 | 0.00 | 0.000 | 0.407", "0.25 | 0.26 | 0.026 | 0.227", "0.50 | 0.52 | 0.101 | 0.100", "0.75 | 0.78 | 0.224 | 0.025", "1.00 | 1.05 | 0.393 | 0.000", "1.59 | 1.67 | 0.965 | 0.135", "2.25 | 2.36 | 1.860 | 0.591", "2.95 | 3.08 | (2.878) | 1.389", "3.70 | 3.86 | – | 2.586"]}, "repeats": {"HSE06_in_72_sites_at_one_k_point": {"level_above_valence_band_eV": 1.66, "distance_u½Å": 1.0, "relaxation_energies_eV": [0.54, 0.55], "barriers_eV": {"hole": 0.66}, "sum_of_that_cell's_own_two_relaxation_energies_at_those_structures_eV": {"HSE06 in our DFT code": 0.713, "HSE06 in VASP 6.6.1, at 600 eV": 0.708, "the RPA on HSE06's orbitals, in our DFT code, for which one k-point is rough, above all in a narrow gap": 0.653}}, "HSE06_in_312_sites_at_one_k_point": {"level_above_valence_band_eV": 1.67, "distance_u½Å": 1.07, "relaxation_energies_eV": [0.54, 0.55], "barriers_eV": {"electron": 0.45, "hole": 0.68}, "cross_sections_at_300_K_cm²": {"electron": 1.8e-20, "hole": 1.8e-19}}}, "host_crystal": {"primitive_cell_Å": ["3.1839 0.0000 0.0000", "-1.5920 2.7574 0.0000", "0.0000 0.0000 5.1846"], "supercell_matrix": [[3, -1, 1], [-2, -3, 2], [1, -2, -2]], "nearest_image_Å": 12.6, "means_over_directions_in_r²SCAN": {"optical_permittivity": 5.43, "static_permittivity": 9.95, "mean_longitudinal_optical_phonon_meV": 91}, "masses_of_one_band_and_valley_in_HSE06": {"electron": {"density_of_states": 0.2, "harmonic_mean": 0.2}, "hole": {"density_of_states": 1.4, "harmonic_mean": 0.51}}}, "run_times": ["HSE06 relaxation and search for lower electronic states in our DFT code, 3 runs (156 atoms): 35 to 49 s each on one H200.", "HSE06 in our DFT code: both charges' relaxations, the points of both curves, and the searches for lower electronic states, 3 runs (72 to 312 atoms): 107 to 839 s each on one H200.", "HSE06 relaxation of the perfect supercell, and band edges in the primitive cell, in our DFT code, 2 runs (156 to 312 atoms): 19 to 22 s each on one H200.", "HSE06 electron–phonon couplings with the band edges in our DFT code, 2 runs (156 to 312 atoms): 117 to 716 s each on one H200.", "DD-r²SCAN in our DFT code: both charges' relaxations, the points of both curves, and the searches for lower electronic states (156 atoms): 378 s on one H200.", "DD-r²SCAN relaxation of the perfect supercell, and band edges in the primitive cell, in our DFT code (156 atoms): 17 s on one H200.", "HISS in our DFT code: both charges' relaxations, the points of both curves, and the searches for lower electronic states (156 atoms): 325 s on one H200.", "HISS relaxation of the perfect supercell, and band edges in the primitive cell, in our DFT code (156 atoms): 28 s on one H200.", "r²SCAN in our DFT code: both charges' relaxations, the points of both curves, and the searches for lower electronic states (156 atoms): 1,143 s on 32 vCPUs (AMD EPYC).", "r²SCAN relaxation of the perfect supercell, and band edges in the primitive cell, in our DFT code (156 atoms): 12 s on one H200.", "HSE06 relaxation of the perfect supercell, and band edges in the primitive cell, in our DFT code (72 atoms): 15 s on one H100.", "two points in the RPA on HSE06's orbitals in our DFT code, in the small cell (72 atoms): 165 s on one H100.", "two points in the RPA on HSE06's orbitals in our DFT code, in the small cell (72 atoms): 156 s on one H200."]}